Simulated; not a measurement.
{"formula": "GaV4S8", "space_group": "F-43m", "property": "electric field gradients and quadrupole couplings", "method": {"name": "r²SCAN", "program": "dft", "known_error": "In our tests on 74 crystals, none a known magnet or with a U, 83 quadrupole couplings lay typically 10% from the measured ones, but small ones can be far off, and in four salts with nearly degenerate d orbitals Fe's Mössbauer splittings were mostly 1.6 to 3 times too large."}, "notes": ["The gradients are for atoms at rest. Vzz is the tensor's principal value of largest size. A coupling is the size of eQVzz/h, for the isotope's tabulated quadrupole moment Q (Stone, IAEA, INDC(NDS)-0833, 2021). A site's number counts its element's sites in the structure's order.", "The gradients are those of the magnetic state, whose order, uneven filling of the orbitals or slight distortion can give a site a gradient or an asymmetry that the structure's symmetry forbids. Where it makes a site's atoms differ, the largest is given. An NQR line leaves out the hyperfine field of that order, which would split it.", "The remaining notes are on the crystal's structure and ground state.", "Without a U, r²SCAN can turn an insulating sulfide or selenide with moments into a metal, as r²SCAN did GaV₄S₈ in our tests, though most such metals had no gap in HSE06 either.", "r²SCAN can give a metal moments that are too large, or that the real one lacks, and can choose the wrong order."], "caution": "Some of these results are doubtful; see the notes after them.", "values": {"sites": {"Ga": {"Vzz_1e21_V_per_m2": 0.0}, "V": {"Vzz_1e21_V_per_m2": -0.28, "asymmetry": 0.0, "Vzz_axis": "along ⟨111⟩", "isotope": "51V", "quadrupole_coupling_size_MHz": 0.352, "highest_NQR_line_MHz": 0.075}, "S1": {"Vzz_1e21_V_per_m2": 6.1, "asymmetry": 0.0, "isotope": "33S", "quadrupole_coupling_size_MHz": 10.2, "highest_NQR_line_MHz": 5.12}, "S2": {"Vzz_1e21_V_per_m2": -4.18, "asymmetry": 0.0, "isotope": "33S", "quadrupole_coupling_size_MHz": 7.01, "highest_NQR_line_MHz": 3.5}}}, "structure": {"cell": {"a": 9.702}, "sites": [["Ga", "4a", 0, 0, 0], ["V", "16e", 0.3938, 0.3938, 0.3938], ["S", "16e", 0.1357, 0.1357, 0.1357], ["S", "16e", 0.6284, 0.6284, 0.6284]], "relaxed_in": "r²SCAN", "starting_structure": "a measured one from the Crystallography Open Database"}, "ground_state": {"method": "r²SCAN", "program": "dft", "energy_above_hull_meV_per_atom": 0, "magnetic_order": "ferromagnetic"}, "notes_on_the_results": {"notes": ["At V, a coarser mesh of k-points changes the gradient by 12%.", "By Löwdin's projections, V's d orbitals hold 3.75 electrons, and dxy + dx²−y² − (dxz + dyz)/2 − dz² is −0.09, with z along the axis of Vzz. These counts move charge from anions to cations, so they compare only between sites with like neighbours, and to about 0.03 electron. A positive imbalance makes Vzz more positive, but uneven p orbitals, which aren't counted, often outweigh it.", "At S1 and S2, a coarser mesh of k-points may change the gradient by up to a quarter, or by 0.04 × 10²¹ V/m² where it is small.", "The remaining notes are on the crystal's structure and ground state.", "The V ions lie on a symmetry axis and, by a rough count from the net moment, may have their d level partly filled, and no run started from a Jahn–Teller distortion that alternates from ion to ion. So r²SCAN could have missed a gap that needs such a distortion, or an order of the orbitals or charges."]}, "run_times": {"this_property": ["r²SCAN single point with electric field gradients (13 atoms, 1,024 k-points, spin-polarised): 14 s on 16 vCPUs (AMD EPYC).", "r²SCAN single point with electric field gradients (13 atoms, 7×7×7 k-mesh, spin-polarised): 16 s on 4 vCPUs (AMD EPYC).", "r²SCAN single point (13 atoms, 432 k-points, spin-polarised): 36 s on 4 vCPUs (AMD EPYC).", "Together these used 7.2 vCPU-minutes."]}}